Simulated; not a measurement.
{"formula": "CaTiO(PO4)", "space_group": "C2/c", "property": "effective masses", "method": {"name": "r²SCAN+U without spin–orbit coupling or phonons, as the bare bands' conductivity masses, averaged over each edge's carriers at 300 K", "program": "The DFT code and BoltzTraP2 26.3.1"}, "notes": ["A carrier's mass is the harmonic mean over directions.", "The distance to the next band is the least at one k-point, among the states within 0.1 eV of the edge.", "The moments are held in their order, which a real crystal may have lost at 300 K. Another order, even of nearly the same energy, can halve or double a heavy mass.", "Values are capped at 50 mₑ. A heavier mass is only rough, and the interpolation's noise can make it far too light.", "These masses can depend strongly on the U, and with the same U two codes differed by a quarter in one of our tests. Real carriers in such a crystal may hop as small polarons, which are left out.", "The remaining notes are on the crystal's structure and ground state.", "r²SCAN+U can choose the wrong magnetic order, or give one to a crystal that really has none.", "A U can give moments to a compound with one d electron that really has none, as it does the metal SrVO₃, and VO₂, whose ions really pair."], "caution": "Some of these results are doubtful; see the notes after them.", "values": {"electron_mass_mₑ": 2.0, "electron_masses_by_direction_mₑ": {"along c": 0.72, "normal to the bc plane": 12, "along b": "over 50"}, "electron_density_of_states_mass_mₑ": 4.6, "effective_density_of_conduction_states_at_300_K_per_cm3": 2.5e+20, "distance_to_the_next_conduction_band_of_its_spin_eV": 0.14, "hole_mass_mₑ": 12, "hole_masses_by_direction_mₑ": {"at 8° from the normal to the bc plane": 4.5, "at 8° from c": "over 50", "along b": "over 50"}, "hole_density_of_states_mass_mₑ": 14, "effective_density_of_valence_states_at_300_K_per_cm3": 1.3e+21, "distance_to_the_next_valence_band_of_its_spin_eV": 0.0}, "structure": {"cell": {"a": 6.624, "b": 8.836, "c": 6.95, "beta": 112.17}, "sites": [["Ca", "4e", 0, 0.3327, 0.25], ["Ti", "4a", 0, 0, 0], ["P", "4e", 0, 0.678, 0.25], ["O", "4e", 0, 0.0814, 0.25], ["O", "8f", 0.1108, 0.2215, 0.6357], ["O", "8f", 0.1644, 0.4269, 0.9115]], "relaxed_in": "r²SCAN+U (U = 1.4 eV on Ti)", "starting_structure": "a calculated one from the Alexandria database"}, "ground_state": {"method": "r²SCAN+U", "program": "dft", "energy_above_hull_meV_per_atom": 2, "magnetic_order": "antiferromagnetic", "kind_of_order_is_decided_in_this_method": false}, "notes_on_the_results": {"notes": ["Electrons: 0.72 mₑ along c, 12.4 normal to the bc plane and 460 along b, with a harmonic mean of 2.05. Their density-of-states mass, with all bands and valleys, is 4.60 mₑ. At the edge's own wavevector, the next band of its spin lies 0.17 eV higher. Among the states within 0.1 eV of the edge, that vertical distance falls to about 0.14 eV.", "Holes: 4.45 mₑ at 8° from the normal to the bc plane, 73 at 8° from c and 240 along b, with a harmonic mean of 12.4. Their density-of-states mass, with all bands and valleys, is 13.9 mₑ. At the edge's own wavevector, the next band of its spin lies 0.16 eV lower. Among the states within 0.1 eV of the edge, that vertical distance falls to zero.", "The magnetic cell is twice as large as the crystal's primitive cell. That folds the bands, so the next band can be the same one, brought from another wavevector.", "The remaining notes are on the crystal's structure and ground state.", "The magnetic order is undecided, since the lowest states are too close to rank with confidence.", "The gap depends on the order: in r²SCAN+U and on the same k-points, another state, with a net moment of 1.0 μB per formula unit, has a gap that is 0.15 eV narrower."], "on_the_method": {"known_error": "We have no test on magnets or on bands as narrow as its holes', whose masses depend strongly on the functional and the U, and whose real carriers often hop as small polarons."}}, "run_times": {"this_property": ["r²SCAN+U single point with band energies, 5 runs (32 atoms, 120 k-points, spin-polarised): from 38 s (bands at 50 k-points) to 95 s (bands at 284 k-points) on 16 vCPUs (AMD EPYC), summing to 6.3 min.", "BoltzTraP2, band interpolation and Boltzmann transport (32 atoms, 8 bands, 564 irreducible k-points): 6 s on 4 vCPUs (AMD EPYC).", "Together these used 1.7 vCPU-hours."]}}